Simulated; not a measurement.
{"formula": "Sc4Pd5Al", "space_group": "P4/mmm", "property": "optical response and colour of a metal", "method": {"name": "r²SCAN", "program": "dft", "known_error": "In our tests on 21 metals, its reflectance near 633 nm missed the measured one by 4 percentage points in the median, but by 19 to 28 in copper, TiN and AuAl₂, and in an earlier test by 38 in VN."}, "notes": ["The spectrum is that of independent particles, without local fields or spin–orbit coupling. The free electrons' damping isn't calculated, but taken as 0.1 eV. The transitions between bands are smeared by 0.1 eV, and their lifetimes, which would smooth peaks and dips, are left out.", "A reflectance is a flat surface's at normal incidence, and the colour is that of its mirror reflection in daylight. They and ε are means over polarisations. The film is free-standing and has that mean ε, and the sunlight is AM1.5G. The sphere is far smaller than the wavelength, and a value for a range is a mean over photon energy. The dip is the lowest clear local minimum from 390 to 750 nm, and its place is only rough.", "The lowest plasmon is taken as the first energy at which ε₁ rises through zero with an ε₂ under 2, or under 5 if that zero is sharp. The strongest peak of energy loss can lie far higher. Over 8 eV ε₁ often grazes zero, so the plasmon can be many eV wide, and another zero could have counted. Its energy hasn't been tested against measurement."], "structure": {"cell": {"a": 3.248, "c": 16.252}, "sites": [["Sc", "2g", 0, 0, 0.1033], ["Sc", "2g", 0, 0, 0.3091], ["Pd", "1c", 0.5, 0.5, 0], ["Pd", "2h", 0.5, 0.5, 0.2086], ["Pd", "2h", 0.5, 0.5, 0.4129], ["Al", "1b", 0, 0, 0.5]], "relaxed_in": "r²SCAN", "starting_structure": "a calculated one from the Alexandria database"}, "values": {"unscreened_plasma_energy_of_free_electrons_eV": 5.39, "least_unscreened_plasma_energy_over_polarisations_eV": 3.84, "polarisation_of_plasmon_and_onset": "across c", "lowest_plasmon_eV": 11.37, "interband_onset_eV": null, "reflectance_percent": {"450 nm": 28, "550 nm": 44, "633 nm": 56, "650 nm": 59}, "permittivity_at_633_nm": {"ε1": -5.0, "ε2": 7.3}, "dip_in_reflectance": {"wavelength_nm": 420, "reflectance_percent": 23}, "interband_ε2": {"0.5 eV": 65, "0.75 eV": 23, "1 eV": 15, "1.25 eV": 11, "1.5 eV": 9.5, "2 eV": 6.8, "3 eV": 5.2, "5 eV": 13}, "plasmonic_quality_−ε1/ε2_at_633_nm": 0.69, "colour_CIELAB": {"L*": 73, "a*": 2, "b*": 20, "C*": 20}, "sunlight_absorbed_by_an_opaque_piece_percent": 37, "daylight_through_a_10_nm_film_percent": 50, "width_of_hyperbolic_range_eV": 0.0, "absorption_of_a_small_sphere_in_water_um2_per_um3": {"400 to 700 nm": 30, "700 to 1350 nm": 6.6}, "mean_interband_ε2_from_800_to_2500_nm": 19}, "ground_state": {"method": "r²SCAN", "program": "dft", "energy_above_hull_meV_per_atom": 37, "magnetic_order": "none"}, "notes_on_the_results": {"notes": ["The free electrons' plasma energy is 5.39 eV (6.0 across c and 3.8 along c). The plasmon is given for light polarised across c, where the crystal conducts best. That polarisation's ε₁ first rises through zero at 2.59 eV, but with an ε₂ of 6.7 that is too damped to count as a plasmon. The lowest zero that is sharp, or has little loss, is the plasmon at 11.37 eV.", "Up to 8 eV, the mean ε₂ of the transitions between bands has a local peak of 15 at 4.7 eV. For light polarised across c, the ε₂ of the transitions between bands is already over 1 at 0.3 eV, the lowest energy that is looked at, so no onset is given. A clear window, in which it stays under 1 just above the plasmon, is looked for only where the plasmon lies under 5 eV.", "At 633 nm, by axis, ε is −3.9 + 7.6i across c and −7.1 + 6.8i along c. Depending on the polarisation, it reflects 52% across c and 65% along c, a contrast of 13 points.", "Between 0.5 and 5 eV, a small sphere of it in water absorbs with its most prominent peak at 2.62 eV, where its cross-section for each volume is 38 μm² per μm³ and ε is −0.98 + 4.5i for the polarisation that absorbs most. The sphere's plasmon needs ε₁ near −3.5 and a small ε₂.", "From 4.79 eV to 4.95 eV, ε₁ is negative for one polarisation and positive for another, and that is the widest of several such stretches. But to count as hyperbolic it has to be larger in size than ε₂ in both, and no such range is 0.05 eV wide. Within that stretch it comes nearest at 4.87 eV, where ε is −1.2 + 14i across c and 1.1 + 14i along c."]}, "run_times": {"this_property": ["r²SCAN single point with independent-particle optics (10 atoms, 507 k-points, 168 bands, k·p interpolation between the k-points): 2.3 min on 4 vCPUs (AMD EPYC)."]}}